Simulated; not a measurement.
{"formula": "Mg2GaPN4", "space_group": "Pmn2_1", "property": "orbital make-up of the electronic states", "method": {"name": "r²SCAN, with Löwdin's projections of the states", "program": "our DFT code", "known_error": "In our tests on 61 crystals, our DFT code and VASP agreed within 0.05 eV on a centre and 1 point on a share nine times in ten, but another choice of orbitals often changes a share by 10 to 60% of itself, and typically moves a centre by 0.1 eV, or by 0.3 for an early metal's d and 0.7 for a metal's p."}, "notes": ["Our DFT code projects the states on free atoms' orbitals, made orthogonal by Löwdin's method, and our own script averages over energy, so counts and shares are approximate.", "A shell's centre is the mean energy of the middle 80% of its filled states, over all its element's atoms, and its marks are the means around their 10% and 90% points. Its count includes its share of the bonds, so a formally empty shell has one too.", "What a shell has below the lowest energy that is counted, as in the 2s bands of N, O and F, is left out, so its count can be short.", "Energies are from the valence-band top, and states are counted down to −12 eV, or −17 for Ga 4s. A shell may have gaps between its marks, so its centre is a mean and needn't be a level. Weight in a distant band can pull a mark far out, and the centre too.", "The shares of the highest filled and the lowest empty state are means over any states that are degenerate with them. Those within 0.3 eV can differ, since a flatter band nearby can outweigh that state.", "The remaining notes are on the crystal's structure and ground state.", "The gap in r²SCAN is typically 20 to 30% too narrow, by our tests."], "caution": "Some of these results are doubtful; see the notes after them.", "values": {"filled_shells": {"Ga 4s": {"electrons_per_atom": 0.8, "centre_eV": -7.73, "lower_mark_eV": -15.3, "upper_mark_eV": -3.6}, "Ga 4p": {"electrons_per_atom": 1.1, "centre_eV": -4.14, "lower_mark_eV": -7.2, "upper_mark_eV": -1.5}, "P 3p": {"electrons_per_atom": 1.2, "centre_eV": -5.21, "lower_mark_eV": -6.6, "upper_mark_eV": -3.3}, "N 2p": {"electrons_per_atom": 4.6, "centre_eV": -2.82, "lower_mark_eV": -6.3, "upper_mark_eV": -0.7}}, "shares_within_0.3_eV_of_the_valence_band_top_percent": {"N 2p": 96, "the rest": 3}, "shares_within_0.3_eV_of_the_conduction_band_bottom_percent": {"Ga 4s": 18, "Ga 4p": 8, "N 2p": 5, "P 3p": 2, "the rest": 66}, "shares_of_the_highest_filled_state_percent": {"N 2p": 97, "the rest": 3}, "shares_of_the_lowest_empty_state_percent": {"Ga 4s": 19, "Ga 4p": 7, "P 3p": 2, "N 2p": 2, "the rest": 70}}, "structure": {"cell": {"a": 6.143, "b": 5.634, "c": 5.075}, "sites": [["Mg", "4b", 0.248, 0.1709, 0], ["Ga", "2a", 0, 0.3542, 0.4932], ["P", "2a", 0, 0.6643, 0.9903], ["N", "2a", 0, 0.3924, 0.1111], ["N", "2a", 0, 0.6552, 0.667], ["N", "4b", 0.2225, 0.8126, 0.089]], "relaxed_in": "r²SCAN", "starting_structure": "a calculated one from the Alexandria database"}, "ground_state": {"method": "r²SCAN", "program": "our DFT code", "energy_above_hull_meV_per_atom": 35, "magnetic_order": "none"}, "notes_on_the_results": {"notes": ["The rest of the states lies in shells that aren't named, such as most elements' outer s, or in no orbital, as between the atoms. At the conduction-band bottom it is so large that the named shells are a poor description. Most metals' empty p shells aren't projected on, so their neighbours' counts and shares take in part of that weight."]}, "run_times": {"this_property": ["Our DFT code, r²SCAN single point with density of states (16 atoms, 100 k-points, 990-point k-mesh for the density of states): 24 s on 16 vCPUs (AMD EPYC)."]}}